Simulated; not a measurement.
{"formula": "Ba2PuTiO6", "space_group": "Fm-3m", "property": "band gap", "method": {"name": "HSE06, without phonons or spin–orbit coupling", "program": "dft", "known_error": "We have no test on such magnets, and in our tests on four magnetic dioxides of actinides HSE06 missed the measured gap by 0.3 eV on average."}, "notes": ["Whether the gap is direct is judged in the zone of the magnetic cell, which is twice as large as the crystal's primitive cell and folds its bands.", "Spin–orbit coupling, which is left out, splits a partly filled f shell, and may change this gap markedly.", "The remaining notes are on the crystal's structure and ground state.", "A partly filled 5f shell has several states in r²SCAN, and a calculation can end in one that is up to 0.1 eV per atom above the lowest, with another gap and another ranking of the magnetic orders.", "r²SCAN puts the filled 5f levels of plutonium too high and the empty ones too low, so the real gap may be much wider than r²SCAN's, as it was by 1.5 to 2 eV in our tests of three dioxides.", "r²SCAN can choose the wrong magnetic order, or give one to a crystal that really has none."], "caution": "The crystal's structure or ground state is in some doubt; see the notes after the results.", "values": {"band_gap_eV": 3.43, "gap_type": "direct", "least_direct_gap_eV": 3.43, "band_gap_with_spin_orbit_eV": null}, "structure": {"cell": {"a": 8.366}, "sites": [["Ba", "8c", 0.25, 0.25, 0.25], ["Pu", "4a", 0, 0, 0], ["Ti", "4b", 0.5, 0.5, 0.5], ["O", "24e", 0.2634, 0, 0]], "relaxed_in": "r²SCAN", "starting_structure": "a calculated one from the Open Quantum Materials Database"}, "ground_state": {"method": "r²SCAN", "program": "dft", "energy_above_hull_meV_per_atom": 21, "band_gap_eV": 1.23, "band_gap_with_spin_orbit_eV": 1.03, "magnetic_order": "antiferromagnetic"}, "notes_on_the_results": {"notes": ["HSE06 with spin–orbit coupling isn't set up here for magnets. The change that the coupling makes in r²SCAN would leave a gap of 3.23 eV, but what it does to this partly filled shell there needn't hold in HSE06.", "The remaining notes are on the crystal's structure and ground state.", "The ground state's moments on plutonium are the spins alone, without the orbital moments that spin–orbit coupling brings. The real moments on plutonium, and their order, may be quite different, or they may vanish."]}, "run_times": {"this_property": ["HSE06 single point with band energies, 2 runs (20 atoms, 36 k-points, bands at 7 k-points, spin-polarised): 9.1 to 12 min each on 16 vCPUs (Intel Xeon).", "PBEsol+U single point, 2 runs (20 atoms, 16 k-points, spin-polarised): 20 to 21 s each on 4 vCPUs (Intel Xeon).", "PBEsol+U search for the lowest filling of the orbitals (20 atoms, 16 k-points, spin-polarised, light settings): 48 s on 4 vCPUs (Intel Xeon).", "Together these used 5.6 vCPU-hours."]}}